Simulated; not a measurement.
{"formula": "AgInO2", "space_group": "R-3m", "property": "doping limits", "method": {"name": "r²SCAN supercells of the charged native defects, at one k-point, corrected for their size, and set against HSE06's band edges", "program": "VASP 6.6.1, with our DFT code for the band edges and the permittivity, and pydefect 0.10.1 for the correction", "known_error": "Where two crystals' limits differed by 0.75 eV or more, the one with the lower value had reached the higher measured carrier density in 26 of 26 p-type pairs, mostly against three oxides, and 36 of 47 n-type ones, and in wide gaps the limits can be too hopeful by 0.7 eV or more."}, "notes": ["A limit is the Fermi level at which the first of these native defects costs nothing, and says nothing of whether a dopant dissolves or is shallow.", "The remaining notes are on the crystal's structure and ground state.", "r²SCAN puts Cu's and Ag's filled d levels too high, so such a compound's gap is typically 0.8 to 1.5 eV too narrow, and can close."], "structure": {"cell": {"a": 3.284, "c": 18.951}, "sites": [["Ag", "3a", 0, 0, 0], ["In", "3b", 0, 0, 0.5], ["O", "6c", 0, 0, 0.11]], "relaxed_in": "r²SCAN", "starting_structure": "a measured one from the Crystallography Open Database"}, "values": {"host_band_gap_eV": 1.62, "p_type_limit_above_valence_band_eV": -0.32, "n_type_limit_below_conduction_band_eV": -0.77, "growth_for_these_limits": "the one that needs the least gas"}, "ground_state": {"method": "r²SCAN", "program": "our DFT code", "energy_above_hull_meV_per_atom": 0, "magnetic_order": "none"}, "notes_on_the_results": {"notes": ["The limits are from vacancies of Ag, In and O; interstitial Ag, In and O; the antisites O on Ag, O on In, Ag on O, In on O, In on Ag and Ag on In. Net charges are in brackets, with any spin. With its electrons paired, each is taken at its usual charges, or, if it has none, at growing charges of both signs, up to one that is too great for it, and beyond 4 only as far as its ions' full charges lead. Unpaired electrons are tried where one of those states has a level for them. A listed state needn't be the defect's stable one anywhere in the gap, and at a high charge may include carriers that the host traps beside it. The supercell has 64 atoms, and its images lie 9.9 Å apart. There, at one k-point, VASP relaxed 64 defect structures with PBEsol, and then, with r²SCAN, each defect's best at each charge that it held. A relaxation stops, often at its first step in the second functional, once it is predicted to gain under 4 meV more in the first or 8 meV in the second, and that gain is counted. One that runs out of steps may have up to 50 meV left. The size correction (after Kumagai and Oba) uses a static permittivity of 7.4 to 9.0 by axis.", "Aligned by the mean electrostatic potential, HSE06's valence-band top lies 0.66 eV below r²SCAN's, and its conduction-band bottom 0.23 eV above r²SCAN's, whose gap is 0.73 eV with the supercell's settings. The chemical potentials are bounded by the crystal's competing phases, calculated in our DFT code with r²SCAN at 0 K, and by O₂ at 1000 K and 1 bar, with free energies from CODATA and the NIST-JANAF tables. Any lower form of its own formula is ignored.", "p-type limit: −0.32 eV, counted from the valence-band top into the gap, and so inside the band. Only with the Fermi level there would interstitial Ag (+) cost nothing. This is with chemical potentials, counted from the elements at 0 K, of 0.00 eV for Ag, −3.59 eV for In and −0.69 eV for O, in equilibrium with elemental Ag and solid In₂O₃ from the Materials Project. By these energies the crystal can't form from O₂ at 1000 K and 1 bar (−1.10 eV for O), so the growth that needs the least of that gas is taken, whether or not it is the best. For p-type doping it is usually the worst.", "In that growth, with the Fermi level at the valence-band top, the formation energies, in the order in which the donors would pin it, are 0.32 eV for interstitial Ag (+), 1.15 eV for In on Ag (2+), 2.18 eV for Ag on O (3+), 2.33 eV for interstitial In (3+), 2.27 eV for interstitial In (2+, spin 1/2), 3.95 eV for In on O (3+), 2.88 eV for the O vacancy (2+), 1.80 eV for In on Ag (+, spin 1/2), 1.97 eV for the O vacancy (+, spin 1/2), 4.50 eV for In on O (2+, spin 1/2), 2.43 eV for Ag on O (+), 2.77 eV for interstitial In (+), 3.43 eV for O on Ag (+, spin 1), 5.80 eV for In on O (+) and 7.21 eV for O on In (+). Interstitial Ag (+) has 4 O at 2.38 to 2.83 Å and 3 Ag at 2.58 to 2.64 Å, and one Ag atom has moved 1.0 Å away from it.", "n-type limit: −0.77 eV, counted from the conduction-band bottom into the gap, and so inside the band. Only with the Fermi level there would Ag on In (2−) cost nothing. This is in the same growth.", "In that growth, with the Fermi level at the conduction-band bottom, the formation energies, in the order in which the acceptors would pin it, are 1.54 eV for Ag on In (2−), 0.93 eV for the Ag vacancy (−), 1.00 eV for Ag on In (−, spin 1/2), 3.02 eV for the In vacancy (3−), 5.52 eV for O on In (3−), 3.73 eV for the In vacancy (2−, spin 1/2), 2.02 eV for interstitial O (−, spin 1/2), 5.24 eV for O on In (2−, spin 1/2), 3.23 eV for O on Ag (−) and 5.27 eV for O on In (−). Ag on In (2−) has 6 O at 2.40 to 2.45 Å, where In had 6 O at 2.18 Å.", "O on Ag (3+), O on Ag (2+), O on In (3+), O on In (2+), Ag on O (2+), In on O (5+) and In on O (4+) are left out, since each doesn't hold that charge here, and takes electrons from the valence band or from distant atoms. Interstitial O (2−), O on Ag (3−), O on Ag (2−), O on In (5−), O on In (4−), Ag on O (−) and In on O (−) are left out, since each doesn't hold that charge here, and gives electrons to the conduction band or to distant atoms. A hole or an electron in a wide orbital that is made of a band's own states is taken to move with that band's edge from r²SCAN to HSE06. The formation energies above include that change, which is 1.32 eV for the O vacancy (2+), 0.66 eV for O on Ag (+, spin 1), 1.32 eV for O on In (+), 0.23 eV for In on O (2+, spin 1/2) and 0.66 eV for the In vacancy (2−, spin 1/2). Far inside a band, a charge state that wasn't calculated can form first, so the true limit may lie less far inside."]}, "run_times": {"this_property": ["Our DFT code, r²SCAN single point (4 atoms, 196 k-points): 3 s on 4 vCPUs (AMD EPYC).", "Our DFT code, HSE06 single point with band energies (4 atoms, 256 k-points, bands at 3 k-points): 82 s on 16 vCPUs (Intel Xeon).", "Our DFT code, r²SCAN single point with band energies (4 atoms, 432 k-points, bands at 4 k-points): 4 s on 4 vCPUs (Intel Xeon).", "Our DFT code, r²SCAN DFPT Γ-point phonons, permittivity and Born charges with their ground state (4 atoms, 256 k-points, 256-point k-mesh for the field's response in a reduced basis): 5.4 min on 4 vCPUs (Intel Xeon).", "pydefect, finite-size charge corrections, 90 runs: 2 to 3 s each on 4 vCPUs, summing to 3.4 min.", "Its runs, timed or not, include those on the perfect crystal, and any on an element, but not those behind its hull of competing phases."]}}